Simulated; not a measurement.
{"material": "amorphous SiO₂/largely crystalline HfO₂ with an oxide layer of 50% Al and 50% Ta, at 10.9×10¹⁴ cations/cm²", "family": "thinner and thicker dipole layers between amorphous silica and largely crystalline hafnia", "design": {"dopant": "Ta", "codopant": "Al", "share": 50, "cations": 12}, "added_cations_1e14_per_cm2": {"Al": 5.44, "Ta": 5.44}, "method": "Learned potentials made this structure. NEP89 quenched the two films, and PET-MAD relaxed them, and then, with every mass set to 25 u, melted the middle of the stack at 5000 K, held it at 3200 K for 4.5 ps, cooled it to 1400 K in 9 ps and then to 100 K, and relaxed it. r²SCAN at 500 eV (PAW, Γ point, dipole correction) then relaxed it for up to 12 steps, towards 0.12 eV/Å. Atoms tagged 0 stayed where the potentials put them, and those tagged 2 moved as one body. The undoped stacks' and crystalline oxides' values were calculated beforehand in the DFT code, with the same PAW files. A threshold shift is the vacuum step of a blank, which is the same stack with a layer of HfO₂, less this stack's. The blank's layer has as many cations as this one. What HSE06 adds to the blank is taken from a blank with eight. No cell was tested for whether bonds still join the silica to the hafnia.", "check_against_measurements": "At this dose the method failed its check. With La, Al and Y, mean shifts from the blank were 0.37 V off, where predicting no shift gives 0.29, though the three came out in the measured order. From the stack with no layer, which wasn't the check's zero, they were 0.20 V off. The measured values were interpolated or scaled from other doses, and the other elements and quantities are unchecked at this one. Measured with Al alone, in other stacks: +40 mV for each 10¹⁴/cm² (Suarez-Segovia et al., IEEE Electron Device Letters), and +0.12 V for 0.56 nm of its oxide (Zheng et al., IEEE Transactions on Electron Devices, 2022). Measured with Ta alone, in other stacks: about +0.1 V from a cap of unknown dose (Sato et al., VLSI Symposium 2008).", "limits": "There is no silicon channel, gate metal or fixed charge, and the layer was put at the interface by hand. The potentials have no explicit long-range electrostatics. PET-MAD's energies favour large dipoles more than r²SCAN's do, so it probably exaggerates differences between layers. The slab's free faces can set its gap. The melt's height is fixed by an assumed volume for each oxide, which the added thickness mostly repeats.", "note": "This is one small glass. Its step scatters from glass to glass by 0.6 to 1.2 V, depending on the layer, so only the mean of many is a prediction. A state's shares are as the DFT code divides it among the atoms, and another division would give other shares.", "zero_of_the_shifts": "The blank only adds HfO₂ to HfO₂, which should shift nothing, yet its vacuum step lies 0.41 ± 0.05 V from that of the stack with no layer, for an unknown cause. So the zero of these shifts is unsure by about that much, and those from the blank were mostly more negative than the measured ones.", "threshold_shift_of_all_cells_V": {"mean": 0.024, "standard_error": 0.073, "cells": 128, "mean_from_the_stack_with_no_layer": 0.434}, "r2SCAN": {"vacuum_step_hafnia_less_silica_eV": -1.879, "slab_gap_eV": 3.744, "highest_filled_state_shares": {"Si": 0.01, "O": 0.96, "Hf": 0.01, "Ta": 0.01, "Al": 0.01}, "lowest_empty_state_shares": {"Si": 0.0, "O": 0.36, "Hf": 0.09, "Ta": 0.54, "Al": 0.0}, "threshold_shift_V": 0.426, "largest_force_left_eV_per_angstrom": 0.119, "dopants": {"Al": {"effective_coordination_number": 4.14, "oxygen_bond_angstrom": 1.796, "share_of_its_oxygens_on_Si": 0.48, "share_of_its_oxygens_on_Hf": 0.38}, "Ta": {"effective_coordination_number": 4.96, "oxygen_bond_angstrom": 1.927, "share_of_its_oxygens_on_Si": 0.3, "share_of_its_oxygens_on_Hf": 0.56}}, "Si_O_Si_bridges": 39, "oxygens_on_one_Si": 18, "O_O_bonds": 0}, "structure_from_the_learned_potentials": {"cell_angstrom": [10.5, 10.5, 30.0], "elements": "Si O Si O O O O O O Si O O Si O O O Si O O O Si O O O Si O O O O O Si O Si Si Si Si Si Si O O O O O Si Si O O O Si O O Si O Si Si O O Si O Si O O O O Si O O O O O Si O O O O Hf O O O O Hf O O Hf O Hf Hf O O O O O Hf O Hf O Hf O Hf Hf Hf O Hf O Hf O Hf O Hf O O Hf O O Hf O Hf O O O O O O Hf Hf Hf Hf O O O O Hf O O O O O O O O O Hf O O Ta Al O O O Al O O O O Al Ta O O O Ta O Al Ta O O O O O O O O O O Ta Al O Al O Ta O", "tags": "110101100111101110000000111110101111000111001001001010011001101110010001122221121222121211112112111212122211222112112211121112211222222211112212111111111111111111111111111111111111", "positions_angstrom": [[9.227, 0.878, 13.457], [9.062, 0.576, 11.879], [9.562, 9.841, 6.327], [9.425, 5.185, 12.184], [8.583, 8.67, 5.719], [0.753, 3.925, 14.374], [3.222, 1.934, 11.799], [3.155, 3.699, 7.882], [9.185, 4.072, 5.622], [3.074, 5.428, 11.315], [2.069, 0.486, 9.85], [2.378, 0.898, 15.526], [7.654, 8.101, 9.565], [2.905, 9.26, 7.615], [4.515, 10.116, 9.479], [6.009, 3.403, 9.929], [2.955, 9.765, 9.189], [1.441, 1.63, 7.318], [7.373, 2.01, 5.802], [2.531, 6.176, 7.332], [7.741, 3.559, 6.253], [5.068, 5.57, 7.612], [2.299, 7.861, 5.392], [6.284, 1.317, 8.073], [1.956, 1.83, 10.795], [1.578, 2.941, 9.647], [8.407, 6.828, 10.24], [4.366, 4.583, 11.779], [6.498, 0.133, 11.183], [8.574, 0.166, 7.344], [5.424, 9.535, 10.693], [7.752, 3.458, 7.909], [4.96, 9.868, 14.951], [6.979, 2.514, 8.982], [5.868, 3.997, 11.467], [8.042, 0.353, 10.69], [7.122, 0.737, 6.817], [2.515, 6.272, 5.715], [0.587, 4.054, 7.338], [5.155, 0.228, 16.386], [5.937, 2.792, 12.522], [3.287, 5.593, 9.716], [2.121, 0.061, 5.414], [1.067, 1.28, 5.749], [8.173, 6.224, 11.768], [4.037, 5.784, 5.238], [10.129, 0.573, 5.415], [2.558, 8.504, 10.137], [3.575, 5.255, 8.166], [0.416, 9.106, 6.839], [9.249, 2.518, 13.75], [7.108, 8.424, 6.418], [7.968, 7.473, 12.753], [5.492, 5.781, 6.052], [1.964, 9.177, 6.289], [6.181, 8.188, 10.23], [4.473, 9.102, 11.916], [1.657, 3.068, 8.054], [7.347, 8.009, 7.978], [3.951, 4.679, 15.495], [6.909, 5.202, 11.695], [6.373, 9.893, 6.259], [3.012, 6.866, 12.046], [3.641, 6.078, 14.798], [3.01, 8.428, 11.698], [0.985, 2.749, 5.04], [1.237, 5.369, 5.166], [8.097, 1.748, 9.865], [6.233, 7.219, 5.786], [6.572, 4.59, 5.726], [0.334, 4.105, 5.737], [8.444, 9.497, 9.879], [5.785, 6.878, 19.458], [2.336, 8.119, 23.14], [0.573, 3.186, 24.955], [4.085, 7.006, 23.426], [5.83, 5.599, 22.941], [4.135, 2.408, 17.444], [3.956, 1.47, 21.26], [7.589, 0.379, 24.892], [5.635, 0.04, 20.895], [4.081, 3.19, 24.953], [0.579, 0.377, 24.897], [4.078, 1.755, 23.428], [0.502, 1.498, 21.261], [0.585, 7.003, 23.433], [0.643, 7.919, 19.578], [7.576, 3.189, 24.951], [4.032, 9.379, 21.022], [8.154, 4.045, 16.333], [2.39, 6.471, 19.181], [7.422, 1.704, 17.772], [9.327, 4.338, 24.528], [0.498, 3.379, 17.614], [5.934, 5.436, 20.828], [2.323, 0.342, 22.943], [9.258, 10.317, 20.907], [10.409, 5.935, 19.045], [7.55, 2.61, 19.657], [2.326, 4.338, 24.528], [2.304, 10.498, 20.83], [5.828, 2.87, 23.133], [9.931, 3.215, 15.815], [4.077, 5.63, 24.894], [0.574, 1.752, 23.426], [4.091, 8.438, 24.955], [7.379, 8.192, 19.164], [0.609, 9.427, 21.12], [5.83, 4.34, 24.522], [7.584, 8.438, 24.952], [5.835, 8.122, 23.131], [4.023, 7.961, 19.258], [0.629, 4.064, 21.115], [9.328, 5.598, 22.947], [2.445, 5.316, 20.878], [5.664, 1.442, 19.394], [9.338, 9.591, 24.524], [9.338, 8.12, 23.139], [7.751, 6.653, 21.111], [9.565, 1.021, 19.218], [9.245, 8.527, 19.87], [0.589, 8.435, 24.96], [4.262, 4.194, 20.586], [3.859, 2.572, 19.343], [9.38, 5.3, 20.809], [7.58, 1.754, 23.422], [5.837, 9.588, 24.523], [0.635, 6.675, 21.316], [4.003, 6.664, 21.283], [5.832, 0.346, 22.941], [7.576, 5.631, 24.9], [7.584, 7.005, 23.427], [4.081, 0.379, 24.896], [2.326, 2.866, 23.143], [9.333, 0.345, 22.936], [2.321, 5.594, 22.945], [7.745, 9.753, 17.79], [2.131, 1.442, 19.344], [2.147, 3.942, 19.26], [2.276, 9.106, 19.246], [0.579, 5.627, 24.905], [2.336, 9.588, 24.528], [7.642, 1.416, 21.26], [9.327, 2.873, 23.134], [1.737, 10.045, 14.38], [8.855, 0.649, 17.578], [10.362, 5.489, 16.39], [3.535, 8.999, 15.039], [9.772, 1.35, 16.318], [3.34, 7.413, 15.919], [5.442, 4.931, 16.163], [9.308, 3.58, 19.508], [2.843, 4.548, 16.694], [6.097, 8.862, 14.57], [6.199, 0.316, 17.853], [1.373, 5.223, 17.689], [2.099, 9.361, 12.645], [0.841, 8.575, 15.046], [1.783, 6.91, 16.687], [6.945, 5.063, 17.237], [0.266, 0.47, 13.821], [7.762, 8.626, 14.089], [10.297, 7.446, 16.181], [6.408, 4.223, 18.835], [5.587, 9.454, 18.98], [1.702, 4.689, 11.829], [4.007, 3.192, 14.713], [4.564, 0.752, 14.12], [10.34, 8.445, 17.697], [7.508, 4.152, 21.089], [7.751, 6.65, 17.753], [7.332, 9.454, 20.898], [8.714, 7.785, 15.32], [0.557, 2.702, 19.694], [4.405, 2.21, 13.079], [8.26, 10.328, 14.172], [3.921, 1.666, 15.882], [0.674, 2.187, 11.783], [0.202, 3.828, 12.631], [4.258, 7.677, 17.359]]}, "structure_after_r2SCAN": {"cell_angstrom": [10.5, 10.5, 30.0], "elements": "Si O Si O O O O O O Si O O Si O O O Si O O O Si O O O Si O O O O O Si O Si Si Si Si Si Si O O O O O Si Si O O O Si O O Si O Si Si O O Si O Si O O O O Si O O O O O Si O O O O Hf O O O O Hf O O Hf O Hf Hf O O O O O Hf O Hf O Hf O Hf Hf Hf O Hf O Hf O Hf O Hf O O Hf O O Hf O Hf O O O O O O Hf Hf Hf Hf O O O O Hf O O O O O O O O O Hf O O Ta Al O O O Al O O O O Al Ta O O O Ta O Al Ta O O O O O O O O O O Ta Al O Al O Ta O", "tags": "110101100111101110000000111110101111000111001001001010011001101110010001122221121222121211112112111212122211222112112211121112211222222211112212111111111111111111111111111111111111", "positions_angstrom": [[9.173, 0.609, 13.412], [9.064, 0.401, 11.827], [9.562, 9.841, 6.327], [9.45, 4.983, 12.087], [8.583, 8.67, 5.719], [0.724, 3.606, 14.312], [3.246, 1.77, 11.706], [3.155, 3.699, 7.882], [9.185, 4.072, 5.622], [3.088, 5.31, 11.317], [2.037, 0.371, 9.794], [2.311, 0.451, 15.536], [7.658, 7.979, 9.553], [2.905, 9.26, 7.615], [4.521, 10.015, 9.488], [6.006, 3.309, 9.938], [2.963, 9.678, 9.179], [1.441, 1.63, 7.318], [7.373, 2.01, 5.802], [2.531, 6.176, 7.332], [7.741, 3.559, 6.253], [5.068, 5.57, 7.612], [2.299, 7.861, 5.392], [6.284, 1.317, 8.073], [1.958, 1.7, 10.736], [1.582, 2.867, 9.643], [8.385, 6.644, 10.141], [4.385, 4.491, 11.777], [6.495, 0.01, 11.16], [8.574, 0.166, 7.344], [5.426, 9.402, 10.68], [7.752, 3.458, 7.909], [4.865, 9.446, 14.788], [7.004, 2.478, 8.979], [5.854, 3.846, 11.487], [8.034, 0.236, 10.642], [7.122, 0.737, 6.817], [2.515, 6.272, 5.715], [0.587, 4.054, 7.338], [5.05, -0.24, 16.246], [5.893, 2.613, 12.517], [3.288, 5.542, 9.726], [2.121, 0.061, 5.414], [1.067, 1.28, 5.749], [8.204, 6.023, 11.671], [4.037, 5.784, 5.238], [10.129, 0.573, 5.415], [2.576, 8.381, 10.081], [3.575, 5.255, 8.166], [0.416, 9.106, 6.839], [9.169, 2.238, 13.71], [7.108, 8.424, 6.418], [8.043, 7.291, 12.626], [5.492, 5.781, 6.052], [1.964, 9.177, 6.289], [6.191, 8.056, 10.238], [4.455, 8.946, 11.885], [1.657, 3.068, 8.054], [7.347, 8.009, 7.978], [3.831, 4.235, 15.387], [6.933, 5.016, 11.712], [6.373, 9.893, 6.259], [2.958, 6.742, 12.052], [3.503, 5.608, 14.649], [2.988, 8.287, 11.642], [0.985, 2.749, 5.04], [1.237, 5.369, 5.166], [8.099, 1.657, 9.853], [6.233, 7.219, 5.786], [6.572, 4.59, 5.726], [0.334, 4.105, 5.737], [8.449, 9.37, 9.865], [5.673, 6.386, 19.304], [2.214, 7.514, 22.984], [0.451, 2.58, 24.799], [3.963, 6.4, 23.27], [5.709, 4.994, 22.785], [4.109, 1.952, 17.327], [3.824, 0.901, 21.106], [7.467, -0.227, 24.736], [5.5, -0.519, 20.735], [3.959, 2.584, 24.797], [0.458, -0.229, 24.741], [3.957, 1.149, 23.272], [0.385, 0.93, 21.099], [0.463, 6.397, 23.277], [0.508, 7.4, 19.439], [7.455, 2.583, 24.795], [3.903, 8.817, 20.858], [8.023, 3.554, 16.225], [2.273, 5.948, 19.014], [7.294, 1.23, 17.626], [9.206, 3.733, 24.372], [0.383, 2.919, 17.498], [5.818, 4.91, 20.662], [2.202, -0.263, 22.787], [9.13, 9.782, 20.736], [10.284, 5.415, 18.909], [7.424, 2.089, 19.529], [2.205, 3.732, 24.372], [2.17, 9.953, 20.661], [5.707, 2.265, 22.977], [9.815, 2.812, 15.674], [3.956, 5.024, 24.738], [0.453, 1.147, 23.27], [3.97, 7.832, 24.799], [7.252, 7.711, 18.95], [0.479, 8.873, 20.966], [5.708, 3.734, 24.366], [7.463, 7.833, 24.796], [5.714, 7.517, 22.975], [3.898, 7.442, 19.073], [0.513, 3.506, 20.972], [9.206, 4.993, 22.791], [2.324, 4.781, 20.72], [5.557, 0.926, 19.273], [9.216, 8.985, 24.368], [9.217, 7.515, 22.983], [7.637, 6.083, 20.981], [9.452, 0.501, 19.054], [9.108, 8.001, 19.694], [0.468, 7.83, 24.804], [4.158, 3.653, 20.428], [3.741, 2.046, 19.21], [9.252, 4.744, 20.661], [7.458, 1.149, 23.266], [5.716, 8.982, 24.367], [0.526, 6.115, 21.163], [3.888, 6.094, 21.131], [5.711, -0.26, 22.785], [7.454, 5.025, 24.744], [7.463, 6.4, 23.271], [3.96, -0.227, 24.74], [2.204, 2.261, 22.987], [9.212, -0.26, 22.78], [2.2, 4.989, 22.789], [7.621, 9.287, 17.624], [2.016, 0.916, 19.179], [2.036, 3.419, 19.121], [2.146, 8.582, 19.086], [0.457, 5.022, 24.749], [2.215, 8.982, 24.372], [7.543, 0.855, 21.109], [9.205, 2.267, 22.978], [1.632, 9.688, 14.332], [8.729, 0.191, 17.41], [10.219, 5.035, 16.268], [3.452, 8.559, 14.864], [9.651, 0.943, 16.187], [3.211, 6.968, 15.735], [5.316, 4.5, 16.043], [9.185, 3.051, 19.377], [2.745, 4.066, 16.593], [6.036, 8.486, 14.398], [6.077, -0.15, 17.708], [1.256, 4.744, 17.55], [2.036, 9.213, 12.549], [0.751, 8.158, 14.902], [1.666, 6.421, 16.508], [6.828, 4.599, 17.1], [0.203, 0.189, 13.795], [7.725, 8.344, 13.987], [10.198, 6.998, 16.027], [6.327, 3.753, 18.706], [5.443, 8.962, 18.795], [1.739, 4.518, 11.821], [3.906, 2.756, 14.619], [4.487, 0.375, 14.005], [10.261, 7.968, 17.55], [7.365, 3.588, 20.965], [7.654, 6.19, 17.571], [7.194, 8.906, 20.722], [8.62, 7.435, 15.21], [0.442, 2.18, 19.535], [4.402, 1.886, 13.01], [8.187, 10.044, 14.081], [3.866, 1.221, 15.77], [0.68, 1.984, 11.74], [0.238, 3.636, 12.556], [4.133, 7.186, 17.177]]}, "run_times": ["melt and quench of 2 cells with the learned potential PET-MAD, 64 runs (180 atoms): 3,320 to 6,117 s each on 4 vCPUs (AMD EPYC, Intel Xeon).", "r²SCAN relaxation, 128 runs (180 atoms): 128 to 906 s each on 16 vCPUs (AMD EPYC, Intel Xeon).", "HSE06 single point, 4 runs (180 atoms): 454 to 671 s each on 16 vCPUs (AMD EPYC)."]}